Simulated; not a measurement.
{"formula": "NaBaEuSi3O9", "space_group": "P2_12_12_1", "property": "relaxed structure and formation energy", "method": {"name": "r²SCAN", "program": "dft", "known_error": "On oxides and halides in our tests, it missed measured formation enthalpies by 0.07 eV per atom and volumes by 1% on average. Its competing phases and elements may have used any of our builds. Put on one zero, their energies agreed within 0.13 meV per atom in nine of ten, but about one magnetic run in fifty ended in another state."}, "notes": ["A learned potential took the relaxation's first steps, and DFT finished it. No distortion of lower symmetry was looked for, except any that an order of spins or orbitals brings, so the crystal may be unstable against one.", "The hull is built from a list of measured and predicted phases of these elements, in the same method. Most of those were relaxed by a learned potential and then loosely by DFT, which in a few left the potential's cell as it was.", "A label such as Si1 counts that element's sites, in the structure's order.", "Our list of phases has no other structure of this formula, so none was compared.", "r²SCAN puts Eu's filled 4f levels too high, which narrows the gap of a compound of divalent Eu or closes it, and its volume can be 5% too small. It also binds trivalent Eu too weakly, by about 0.6 eV for each Eu atom beyond its usual error, in our test against measurement.", "Beside the open 4f shell of trivalent Ce, Eu or Yb, the gap in r²SCAN usually opens at the 4f levels, and was 4 to 8 times too narrow in our tests on five oxides.", "r²SCAN can choose the wrong magnetic order, or give one to a crystal that really has none."], "caution": "Some of these results are doubtful; see the notes after them.", "values": {"formation_energy_eV_per_atom": -3.082, "energy_above_hull_meV_per_atom": 0, "cohesive_energy_eV_per_atom": 6.07, "band_gap_eV": 0.77, "gap_is_direct": true, "least_direct_gap_eV": 0.77, "density_g_per_cm3": 4.42, "volume_Å3_per_atom": 13.55, "magnetic_order": "ferromagnetic", "kind_of_order_is_decided_in_this_method": false, "net_moment_μB_per_formula_unit": 6.0, "dimensions_of_bonding": 3, "is_polar": false, "nearest_neighbours_Å": {"Si–O": 1.59, "Eu–O": 2.28, "Na–O": 2.33, "Ba–O": 2.72}, "neighbours": {"Na": "8 O at 2.33 to 3.10 Å and 1 Si at 3.02 Å [2 more O at 3.43 to 3.49 Å]", "Ba": "8 O at 2.72 to 3.00 Å [1 more O at 3.41 Å]", "Eu": "6 O at 2.28 to 2.39 Å [1 more O at 3.20 Å]", "Si1, Si2 and Si3": "4 O at 1.59 to 1.69 Å [SiO₄ tetrahedron, angles 102 to 119°]", "O1": "1 Si at 1.59 Å, 1 Eu at 2.28 Å and 1 Ba at 2.72 Å", "O2": "1 Si at 1.59 Å, 1 Eu at 2.39 Å, 1 Ba at 2.84 Å and 1 Na at 2.90 Å", "O3 and O4": "2 Si at 1.66 to 1.67 Å (123 to 126° apart) and 1 Na at 2.66 to 2.86 Å", "O5": "2 Si at 1.67 and 1.69 Å (127° apart) and 3 Na (1 at 2.37, 1 at 2.63 and 1 at 3.10 Å)", "O6 and O9": "1 Si at 1.60 to 1.61 Å, 1 Eu at 2.34 to 2.36 Å and 2 Ba at 2.74 to 3.00 Å", "O7 and O8": "1 Si at 1.61 Å, 1 Eu at 2.32 to 2.33 Å, 1 Na at 2.33 to 2.39 Å and 1 Ba at 2.77 to 2.98 Å"}, "shortest_distances_of_other_pairs_Å": {"Si–Si": 2.92, "Eu–Si": 3.42, "Ba–Si": 3.49, "Na–Eu": 3.65, "Na–Ba": 3.82, "Na–Na": 3.98}, "lowest_mixture_of_other_formulas": [{"formula": "Ba2Eu2Si4O13", "space_group": "C2/c", "share_of_atoms": 0.7, "formation_energy_eV_per_atom": -3.223, "structure_is_by_analogy": true}, {"formula": "Na2Si2O5", "space_group": "P2_1/c", "share_of_atoms": 0.3, "formation_energy_eV_per_atom": -2.728, "structure_is_from": "the Materials Project"}], "energy_above_that_mixture_meV_per_atom": -8}, "measured": ["Measured at an unlisted temperature: a = 5.637 Å, b = 11.483 Å and c = 12.535 Å (Heyward et al., Inorganic Chemistry, 2014; COD 4341856). The relaxed volume is 0.2% larger. In the measured cell, the relaxed fractional coordinates put every atom within 0.06 Å of its measured place.", "Measured: volume 13.52 Å³/atom (293 K, diffraction)."], "structure": {"cell": {"a": 5.662, "b": 11.47, "c": 12.515}, "sites": [["Na", "4a", 0.0684, 0.2146, 0.1072], ["Ba", "4a", 0.1028, 0.8832, 0.0811], ["Eu", "4a", 0.1147, 0.5301, 0.1388], ["Si", "4a", 0.0963, 0.1506, 0.8588], ["Si", "4a", 0.1025, 0.8022, 0.812], ["Si", "4a", 0.1018, 0.412, 0.8776], ["O", "4a", 0.0129, 0.5039, 0.964], ["O", "4a", 0.0347, 0.5571, 0.5679], ["O", "4a", 0.0878, 0.6786, 0.7424], ["O", "4a", 0.1051, 0.9024, 0.7158], ["O", "4a", 0.1099, 0.2768, 0.9275], ["O", "4a", 0.1285, 0.3126, 0.6143], ["O", "4a", 0.1399, 0.8771, 0.3184], ["O", "4a", 0.1488, 0.5609, 0.3216], ["O", "4a", 0.156, 0.1859, 0.377]], "relaxed_in": "r²SCAN", "before_relaxation": {"source": "a measured one from the Crystallography Open Database", "space_group": "P2_12_12_1", "cell": {"a": 5.637, "b": 11.483, "c": 12.535}, "sites": [["Na", "4a", 0.0748, 0.2133, 0.1058], ["Ba", "4a", 0.1035, 0.8825, 0.0824], ["Eu", "4a", 0.1132, 0.5295, 0.1378], ["Si", "4a", 0.0971, 0.152, 0.8571], ["Si", "4a", 0.0999, 0.804, 0.8143], ["Si", "4a", 0.104, 0.4134, 0.876], ["O", "4a", 0.0089, 0.5037, 0.962], ["O", "4a", 0.0383, 0.5606, 0.5696], ["O", "4a", 0.0875, 0.6807, 0.7432], ["O", "4a", 0.0983, 0.9041, 0.7181], ["O", "4a", 0.1089, 0.2769, 0.9255], ["O", "4a", 0.1272, 0.3134, 0.6113], ["O", "4a", 0.1383, 0.8762, 0.3164], ["O", "4a", 0.1475, 0.5593, 0.3201], ["O", "4a", 0.1549, 0.185, 0.3776]]}}, "notes_on_the_results": {"notes": ["The lowest orders that were compared lie within 1 meV per magnetic atom of each other, so in this method the crystal would order only below about 10 K, if at all, unless other pairs of spins couple more strongly.", "Through its 8 O, Na shares edges with 2 Na, 1 Ba and 6 Si, and corners with 2 Na, 1 Ba, 3 Eu and 1 Si. Through its 8 O, Ba shares edges with 1 Na, 2 Ba, 4 Eu and 1 Si, and corners with 1 Na and 6 Si. Through its 6 O, Eu shares edges with 4 Ba, and corners with 3 Na and 6 Si. Through its 4 O, Si1 shares edges with 3 Na, and corners with 2 Ba, 2 Eu and 2 Si (Si–O–Si 126 to 127°). Through its 4 O, Si2 shares edges with 1 Na and 1 Ba, and corners with 2 Ba, 2 Eu and 2 Si (Si–O–Si 123 to 126°). Through its 4 O, Si3 shares edges with 2 Na, and corners with 1 Na, 2 Ba, 2 Eu and 2 Si (Si–O–Si 123 to 127°).", "The formation energy is relative to bcc Na, bcc Ba, distorted bcc Eu (antiferromagnetic in r²SCAN), diamond Si and O₂ molecules.", "The relaxed crystal is itself among the listed phases, one from the Materials Project, and the Materials Project or the COD lists a sample in its space group.", "Its Eu has a moment of about 6 μB, which marks it as trivalent, or nearly so. The real trivalent ion has no moment in its ground state, since its orbital moment, which is left out here, cancels its spin. r²SCAN also puts its one empty majority-spin 4f level at or just above the Fermi level, which closes any real gap or makes it far too narrow.", "The magnetic order is undecided, since the lowest states are too close to rank with confidence.", "The band gap is direct, at the zone-boundary point k = (0.5, 0, 0.5). Both edges of the gap belong to the majority spin. The conduction bands are as low at the zone-boundary point k = (0.5, 0, 0), to within 0.01 eV. Here k is in the reciprocal axes of the conventional cell."]}, "run_times": {"relaxation_and_ground_state": ["The learned potential PET-OMat, first guess at the structure, which DFT may not use (60 atoms): 26 s on 4 vCPUs (AMD EPYC).", "r²SCAN single point, 21 runs (spin-polarised): from 20 s (60 atoms, 16 k-points, light settings) to 2.4 min (60 atoms, 60 k-points) on 16 vCPUs (AMD EPYC), summing to 21 min.", "r²SCAN relaxation (60 atoms, 24 k-points, spin-polarised, 6 steps): 81 s on 16 vCPUs (AMD EPYC).", "r²SCAN single point with band energies, 2 runs (60 atoms, 60 k-points, spin-polarised): 2.5 min (bands at 52 k-points) and 3.3 min (bands at 35 k-points) on 16 vCPUs (AMD EPYC).", "Together these used 7.5 vCPU-hours."]}}